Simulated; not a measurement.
{"formula": "Ba2Zn5Ge", "space_group": "Cmcm", "property": "plasma frequency and Fermi velocity", "method": {"name": "r²SCAN", "program": "The DFT code and BoltzTraP2 26.3.1", "known_error": "In our tests on 28 metals, its plasma frequencies missed the measured ones by 13% in the median and were mostly too high, most of all in the magnets Fe and FeSn, at 1.7 and 2.6 times the measured."}, "notes": ["BoltzTraP2 interpolated the bands from 4808 irreducible k-points. The sums over the Fermi surface are at 300 K, without spin–orbit coupling. The plasma frequency is Drude's, unscreened. All electrons are taken to have one mean free path λ, which isn't calculated. Correlations that make electrons heavier are left out."], "values": {"plasma_frequency_eV": 2.36, "rms_fermi_velocity_1e5_m_per_s": 3.01, "resistivity_times_mean_free_path_1e-16_ohm_m2": 30.6, "lowest_plasma_frequency_eV": 2.0, "highest_plasma_frequency_eV": 2.91, "resistivity_times_mean_free_path_along_best_axis_1e-16_ohm_m2": 21.1, "resistivity_times_mean_free_path_along_worst_axis_1e-16_ohm_m2": 40.9}, "structure": {"cell": {"a": 4.879, "b": 16.863, "c": 9.159}, "sites": [["Ba", "4a", 0, 0, 0], ["Ba", "4c", 0, 0.2096, 0.25], ["Zn", "4c", 0, 0.4116, 0.25], ["Zn", "8f", 0, 0.186, 0.6091], ["Zn", "8f", 0, 0.3505, 0.5138], ["Ge", "4c", 0, 0.5641, 0.25]], "relaxed_in": "r²SCAN", "starting_structure": "a calculated one from the Alexandria database"}, "ground_state": {"method": "r²SCAN", "program": "dft", "energy_above_hull_meV_per_atom": 106, "magnetic_order": "none"}, "notes_on_the_results": {"notes": ["The plasma frequency is 2.91 eV along c, 2.07 along b and 2.00 along a, with a root mean square of 2.36. On their own k-mesh, these sums have 0.55 states per eV and atom at the Fermi level.", "The resistivity times λ is 21.1 × 10⁻¹⁶ Ω m² along c, 38.0 along b and 40.9 along a, with a harmonic mean of 30.6."]}, "run_times": {"this_property": ["r²SCAN single point with band energies, 13 runs (16 atoms, 144 k-points): from 25 s (bands at 56 k-points) to 4.1 min (bands at 1,603 k-points) on 16 vCPUs (Intel Xeon), summing to 22 min.", "BoltzTraP2, band interpolation and Boltzmann transport, 5 runs (16 atoms, 8 bands): from 2 s (56 irreducible k-points) to 15 s (1,777 irreducible k-points) on 4 vCPUs (AMD EPYC), summing to 29 s.", "BoltzTraP2, band interpolation and Boltzmann transport (16 atoms, 8 bands, 4,808 irreducible k-points): 90 s on 32 vCPUs (AMD EPYC).", "Together these used 6.8 vCPU-hours."]}}